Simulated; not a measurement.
{"reaction": "[Li(NEtMe)]2 → 2 Li(NEtMe)", "what": "Splitting the dimer of (ethylmethylamido)lithium, in the gas", "ligands": {"NEtMe": "ethylmethylamido"}, "about": "Each species is calculated as one uncharged molecule in vacuum, in its lowest form found, whatever its form in a real solid, liquid or vapour. Molecules are chosen to fill series, and some have never been made.", "series": ["Splitting the dimer of M(NEtMe), in the gas", "Splitting the dimer of LiZ, in the gas"], "method": {"program": "The DFT code, in Gaussian basis sets, with all electrons and scalar relativity (X2C).", "structures": "Shapes, conformers and spins were searched with the learned potential OrbMol-v2. The lowest few of each spin were then relaxed in PBE0-D3(BJ), which also gave the harmonic vibrations. That used x2c-TZVPPall on C and H, and the energies' basis on other atoms.", "energies": "Single points on those structures, each with a search for lower electronic states, in x2c-TZVPPall (quadruple zeta from K on) with added diffuse functions, and with no counterpoise correction. Open shells are unrestricted, and so is a singlet where that lowers it. Each species has the spin that is lowest in ωB97M-V, which is the main method. ωB97M(2) is a double hybrid.", "CCSD(T)": "On restricted Hartree–Fock orbitals, in x2c-TZVPPall, plus MP2's change on going to x2c-QZVPPall with added diffuse functions. Hf to Hg instead have cc-pwCVTZ-PP and cc-pwCVQZ-PP, with core potentials. The valence is correlated, with any shells just under it, and the rest is frozen. It isn't extrapolated to a complete basis.", "thermal_terms": "An ideal gas at 1 bar, of rigid rotors with PBE0-D3(BJ)'s unscaled harmonic vibrations. The entropy of modes under about 100 cm⁻¹ is damped by Grimme's formula. Only one conformer counts, so entropies and free energies of floppy molecules are rough. All the methods share these terms, and the spin–orbit shift.", "charges_and_bond_orders": "Intrinsic charges and spin populations come from the DFT code's own form of intrinsic atomic orbitals, and bond orders are Wiberg–Mayer indices in similar orbitals.", "spin_orbit_coupling": "Only degenerate radicals' first-order lowering is counted, from their PBE0 orbitals, or for a free atom from the DFT code's built-in PBE atom."}, "check_against_measurements": "This reaction counts as unchecked, as the check had too few cases like it. On 20 measured enthalpies of splitting dimers (halides of Li, Na, K, Al, Ga, In, Sn and Fe, and Al2Me6), ωB97M-V is off by a mean of 5 kJ/mol (3.1%), and passes the marks that were set beforehand.", "check_of_the_search": "Of 139 random reactions that were searched again, with 2.5 times the effort and other random starts, 0 of 263 species and 2 of 32 saddles came out over 4 kJ/mol lower. The largest fall in a barrier was 41 kJ/mol (13%). The reaction enthalpies moved by a mean of 0.1 kJ/mol (0.04%). That leaves out 1 whose repeat hadn't ended.", "products_less_reactants": {"enthalpy_at_298_K_kJ_per_mol": {"ωB97M-V": 223.4, "PBE0-D3(BJ)": 229.8, "r²SCAN-D4": 214.9, "ωB97M(2)": 223.8, "CCSD(T)": 226.3}, "agreement": "The 5 values agree on its sign. They span 15 kJ/mol, or 7% of ωB97M-V's.", "its_parts_kJ_per_mol": {"ωB97M-V electronic energy": 232.3, "spin–orbit shift": 0.0, "PBE0-D3(BJ) zero-point energy": -9.6, "heating to 298 K": 0.7}, "PBE0-D3(BJ)_entropy_at_298_K_J_per_mol_K": 183, "ωB97M-V_Gibbs_energy_at_1_bar_kJ_per_mol": {"298 K": 169, "500 K": 129, "700 K": 90}, "D3(BJ)_dispersion's_part_of_PBE0's_value_kJ_per_mol": 18.0}, "ceilings_on_the_rate": {"method": "A rough ceiling, as no path was searched: the equilibrium constant, times the rate at which the two products would rejoin if every collision of hard spheres 5 Å across did so, and at most kT/h. A barrier to rejoining, a change of spin or the need to line up makes the real rate lower, perhaps by powers of ten. It's the forward rate alone, in the high-pressure limit, so a small molecule at a reactor's pressure can be far slower, and a surface far faster. The rates aren't checked against measurements, and an error of 10 kJ/mol changes one 8-fold at 300 °C. The methods share their entropies, whose error can be tenfold too, and isn't in the spread.", "200 °C": {"log10_of_the_rate_per_s": {"ωB97M-V": -5.3, "PBE0-D3(BJ)": -6.0, "r²SCAN-D4": -4.4, "ωB97M(2)": -5.4, "CCSD(T)": -5.6}, "spread_across_methods_in_powers_of_ten": 1.6, "in_ωB97M-V": {"set_by": "the products' parting", "ΔH_kJ_per_mol": 221, "log10_of_the_prefactor_of_exp(−ΔH/RT)_per_s": 19.1}}, "300 °C": {"log10_of_the_rate_per_s": {"ωB97M-V": -1.0, "PBE0-D3(BJ)": -1.6, "r²SCAN-D4": -0.2, "ωB97M(2)": -1.0, "CCSD(T)": -1.3}, "spread_across_methods_in_powers_of_ten": 1.4, "in_ωB97M-V": {"set_by": "the products' parting", "ΔH_kJ_per_mol": 220, "log10_of_the_prefactor_of_exp(−ΔH/RT)_per_s": 19.0}}, "400 °C": {"log10_of_the_rate_per_s": {"ωB97M-V": 2.0, "PBE0-D3(BJ)": 1.5, "r²SCAN-D4": 2.7, "ωB97M(2)": 2.0, "CCSD(T)": 1.8}, "spread_across_methods_in_powers_of_ten": 1.2, "in_ωB97M-V": {"set_by": "the products' parting", "ΔH_kJ_per_mol": 218, "log10_of_the_prefactor_of_exp(−ΔH/RT)_per_s": 19.0}}}, "species": [{"species": "[Li(NEtMe)]2", "name": "(ethylmethylamido)lithium dimer", "formula": "C6H16Li2N2", "spin": "singlet", "starts_relaxed": {"by the learned potential": 56, "by DFT, until clearly higher": 1}, "in_PBE0-D3(BJ)": {"bonds_to_the_centre": [{"ligand": "NEtMe", "count": 2, "binds": "bridging", "distances_Å": {"Li–N": [1.928, 1.928]}, "sum_of_those_bonds'_orders": 0.33, "ligand's_intrinsic_charge_e": -0.82}], "angles_degrees": {"N–Li–N": [108]}, "distance_between_the_centres_Å": 2.261, "bond_order_between_the_centres": 0.0, "centre's_charge_e": {"intrinsic": 0.82, "Bader": 0.89}, "dipole_moment_D": 0.0, "highest_filled_level_eV": -4.99, "orbital_gap_eV": 4.41, "zero_point_energy_kJ_per_mol": 578.7, "entropy_at_298_K_J_per_mol_K": 472, "strongest_harmonic_infrared_bands_[cm⁻¹,km/mol]": [[462, 204], [1174, 146], [1236, 158], [2885, 468], [2903, 439]], "atoms_Å": "Li 0.000 0.000 0.000; C 2.277 1.189 1.879; C 1.701 -0.123 2.378; N 0.383 -0.366 1.854; C -0.111 -1.624 2.361; H 1.650 2.038 2.172; H 3.276 1.369 2.280; H 2.356 1.200 0.786; H 2.403 -0.937 2.112; H 1.704 -0.107 3.486; H 0.523 -2.486 2.081; H -1.117 -1.837 1.979; H -0.178 -1.653 3.464; Li -0.905 1.067 1.776; C -3.179 -0.127 -0.111; C -2.604 1.187 -0.607; N -1.288 1.433 -0.078; C -0.795 2.691 -0.586; H -2.549 -0.974 -0.405; H -4.177 -0.307 -0.514; H -3.259 -0.140 0.981; H -3.310 1.999 -0.342; H -2.604 1.173 -1.714; H -1.432 3.552 -0.312; H 0.209 2.907 -0.199; H -0.722 2.718 -1.689"}}, {"species": "Li(NEtMe)", "name": "(ethylmethylamido)lithium", "formula": "C3H8LiN", "spin": "singlet", "starts_relaxed": {"by the learned potential": 24, "by DFT, until clearly higher": 1}, "in_PBE0-D3(BJ)": {"bonds_to_the_centre": [{"ligand": "NEtMe", "count": 1, "distances_Å": {"Li–N": 1.744}, "bond_order": 0.28, "relaxed_force_constant_N_per_m": 179, "ligand's_intrinsic_charge_e": -0.88}], "centre's_charge_e": {"intrinsic": 0.88, "Bader": 0.9}, "dipole_moment_D": 5.07, "highest_filled_level_eV": -4.19, "orbital_gap_eV": 3.19, "zero_point_energy_kJ_per_mol": 284.5, "entropy_at_298_K_J_per_mol_K": 328, "strongest_harmonic_infrared_bands_[cm⁻¹,km/mol]": [[101, 93], [1222, 72], [1232, 100], [2863, 257], [2892, 367]], "atoms_Å": "Li 0.000 0.000 0.000; C -1.781 -1.727 -0.639; C -1.594 -0.849 -1.866; N -0.612 0.161 -1.625; C -0.439 0.984 -2.780; H -0.841 -2.232 -0.374; H -2.123 -1.130 0.219; H -2.525 -2.511 -0.789; H -2.582 -0.423 -2.138; H -1.325 -1.506 -2.719; H 0.311 1.760 -2.601; H -1.368 1.503 -3.088; H -0.106 0.418 -3.672"}}], "notes_on_the_results": {"remarks": ["The dimer is bridged by 2 NEtMe."]}, "run_times": ["search over shapes, conformers and spins, with the learned potential OrbMol-v2, 2 runs (13 to 26 atoms): 28 to 278 s each on 4 vCPUs (AMD EPYC).", "PBE0-D3(BJ) relaxations and vibrations, in the DFT code (26 atoms): 268 s on 8 vCPUs (AMD EPYC).", "single points in four functionals, with PBE0's charges and bond orders, in the DFT code (26 atoms): 204 s on 8 vCPUs (AMD EPYC).", "PBE0-D3(BJ) relaxations and vibrations, in the DFT code (13 atoms): 97 s on 4 vCPUs (AMD EPYC).", "single points in four functionals, with PBE0's charges and bond orders, in the DFT code (13 atoms): 127 s on 4 vCPUs (AMD EPYC).", "CCSD(T) in a triple-zeta basis, and MP2 in a quadruple-zeta one, in the DFT code (26 atoms): 658 s on 32 vCPUs (AMD EPYC).", "CCSD(T) in a triple-zeta basis, and MP2 in a quadruple-zeta one, in the DFT code (13 atoms): 26 s on 16 vCPUs (AMD EPYC)."]}